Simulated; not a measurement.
{"formula": "YbAl2Cl8", "space_group": "I4_1/acd", "property": "lattice thermal conductivity", "of": {"temperature_K": 300}, "method": {"name": "harmonic phonons by finite displacements in r²SCAN+rVV10", "program": "Our DFT code for the forces and phonopy 4.13 for the interpolation, with our own scripts for the force constants and sums", "known_error": "In our tests of r²SCAN, 11 of 136 crystals with a measured structure had an imaginary mode, and in 7 crystals whose lowest mode was at 20i to 73i cm⁻¹, VASP's lay within 9 cm⁻¹ of it."}, "notes": ["Wavevectors q are in the reciprocal axes of the conventional cell.", "The values leave out spin–orbit coupling.", "The remaining notes are on the crystal's structure and ground state.", "A real form can lie above another if it is made at high pressure or temperature. DFT can also misrank two forms, as r²SCAN puts rutile above anatase, and hcp Co above bcc.", "r²SCAN binds trivalent Yb too weakly, by about 0.6 eV for each Yb atom beyond its usual error, and divalent YbCl₂ by 0.4, in our tests against measurement.", "r²SCAN puts ytterbium's filled 4f states too high, so the real gap may be much wider than r²SCAN's.", "With spin–orbit coupling a gap in r²SCAN+rVV10 is usually too narrow, so it needn't be nearer the real one than the gap without."], "caution": "Some of these results are doubtful; see the notes after them.", "values": {"conductivity_W_per_m_K": null}, "structure": {"origin_choice": 2, "cell": {"a": 11.254, "c": 19.434}, "sites": [["Yb", "8a", 0, 0.25, 0.375], ["Al", "16e", 0.0243, 0, 0.25], ["Cl", "32g", 0.0873, 0.0281, 0.8385], ["Cl", "32g", 0.0906, 0.1231, 0.0055]], "relaxed_in": "r²SCAN+rVV10", "starting_structure": "a calculated one from the Materials Project"}, "ground_state": {"method": "r²SCAN+rVV10", "program": "our DFT code", "energy_above_hull_meV_per_atom": 28, "magnetic_order": "none"}, "notes_on_the_results": {"notes": ["No conductivity was calculated, since the Boltzmann equation needs every phonon to be real.", "There are imaginary modes at 1 of the 3 wavevectors that were calculated. The lowest calculated mode is 13i cm⁻¹ at the zone-boundary point q = (0, 0, 1). It has 81% of its kinetic energy on Cl and 14% on Yb. Cl moves furthest. So the crystal would probably distort at 0 K, unless zero-point motion prevents it. Heat can make such a structure stable, which harmonic phonons can't show.", "The remaining notes are on the crystal's structure and ground state.", "Another structure of this formula, one built by analogy with a form of EuAl₂Cl₈, in space group P2/c, lies 9 meV per atom below the crystal.", "The ground state's band edges weren't searched for again with spin–orbit coupling, so its gap with that may be too wide."]}, "run_times": {"this_property": ["Our DFT code, r²SCAN+rVV10 single point, 45 runs: from 29 s (44 atoms, 32 k-points) to 1.9 min (88 atoms, 16 k-points) on 16 vCPUs, summing to 58 min.", "Our DFT code, r²SCAN DFPT permittivity and Born charges with their ground state (44 atoms, 16 k-points, 16-point k-mesh for the field's response in a reduced basis): 18 min on 16 vCPUs (AMD EPYC).", "phonopy, phonon spectrum and thermal properties from given force constants (44 atoms): 15 s on 4 vCPUs (Intel Xeon).", "phonopy, phonon density of states from given force constants (44 atoms): 3 s on 4 vCPUs (Intel Xeon).", "Together these used 20 vCPU-hours."]}}